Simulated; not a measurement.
{"title": "A matched pair for the selective deposition of Ru: Ru(EtCp)(dmpd), with no inhibitor, on oxidised Mo and on SiO₂", "precursor": "Ru(EtCp)(dmpd) [(2,4-dimethylpentadienyl)(ethylcyclopentadienyl)ruthenium]", "co-reactant": "H₂ [hydrogen]", "series": ["Selective deposition: Ru(EtCp)(dmpd) [(2,4-dimethylpentadienyl)(ethylcyclopentadienyl)ruthenium], with no inhibitor, on two surfaces. The first is each member in turn, and the second is amorphous SiO₂ with 4.1 OH per nm²", "Selective deposition: each precursor, with no inhibitor, on two surfaces. The first is amorphous MoO₃ with 4.1 OH per nm² (a model of molybdenum's native oxide), and the second is amorphous SiO₂ with 4.1 OH per nm²"], "method": "Plane-wave PAW DFT, on periodic slabs. Learned potentials quenched any glass and proposed the poses and paths, and r²SCAN+rVV10 refined the lowest, so it gives the structures, bond lengths and charges. The other functionals' energies are single points on those structures, with hybrids only where the slab has a gap. A lower pose or path may exist, and only a few sorts of first reaction were searched.", "known_errors": "Such calculations failed our test of whether they predict a measured selectivity. A kinetic rule, which we fixed beforehand, turned their energies into a call of growth on one surface, on the other, or with no selectivity. It was right for 22 of 50 published cases (44%), where always saying “no selectivity” is right for 25. Of the 25 selective cases it got 6 and had 3 backwards, and it called 9 of the other 25 selective. Where all the functionals agreed it was right for 19 of 38. On 24 further cases it got 11, as does that same guess. This tests the slabs, the energies and that rule together, and says nothing of any one energy's accuracy. The simpler comparisons of rates that are given here weren't tested themselves, and neither they nor the methods' agreement should be read as a forecast of whether or where a film grows. Each surface is one small, ideal patch, which is taken to stay as it is. A rate is that of the most reactive site that was found, however scarce, so a face with few such sites can seem as reactive as one with many. Steps, grain boundaries, dirt, later reactions, the precursor's decomposition in the gas and the growth of nuclei are left out, so a ratio of first steps' rates isn't a film's selectivity. This method's transition states missed our check against measurements: r²SCAN+rVV10 put 18 of 19, mostly of small molecules on silicon and metals, lower against the gas than experiments do, and was off by 0.38 eV on average (76% of their mean size, or 3.7 decades in a rate at 250 °C), and rev-vdW-DF2 by 0.30 eV (59%). A second check judged r²SCAN+rVV10's mean errors by pass marks that we fixed beforehand. Its measurements are mostly of small molecules, and its desorptions mostly of weakly bound ones, near 200 K. The 55 free-energy barriers to desorption from metals were 22% off, mostly too high, which passes, but is no better than guessing one value for all (rev-vdW-DF2 was 30% off, mostly too low, and misses). Without Au and Ag r²SCAN+rVV10's error is 32%, which would miss. The 31 on bare oxides and graphite were 18% off, which passes (rev-vdW-DF2 was 29% off, and misses). The 20 prefactors of desorption were 1.5 decades off, mostly too high, which only just passes, but is no better than guessing one value for all. The 16 free-energy barriers to a first reaction on metals were 26% off, mostly too low, which misses (rev-vdW-DF2 was 26% off, mostly too low, and misses). The 14 free-energy barriers to a layer's decomposition on metals were 51% off, mostly too high, which misses, and is no better than guessing one value for all (rev-vdW-DF2 was 50% off, and misses). The worst was four times too high, in a perfect layer that left its fragments no free site, and 3 more layers gave no value. The 10 chances that a precursor reacts at a collision were 4.2 decades off, too high in 8, which misses, and is no better than guessing one value for all (rev-vdW-DF2 was 4.0 decades off, too high in 8, and misses). About half of those references are our estimates from the dose that saturates a face, whereas the calculation is for its best site. The 12 chances that H₂ or CH₄ reacts at a collision with a metal were 1.6 decades off, too high in 12, which passes (rev-vdW-DF2 was 1.0 decades off, too high in 10, and passes). The 43 full layers' densities were 27% off, which misses. On metals the outcome was right for 42 of 43 molecules that react on heating, and 18 of 27 that leave whole, which misses. Another 5 of its slowest cases hadn't ended. No rate was checked for a precursor of Mo, Ru or Hf, on a native oxide, or for any precursor on a layer. The SiO₂ slab isn't in its lowest form. The values here count from the slab as it was prepared, unless they say otherwise.", "definitions": "Energies are electronic ones, in eV, with no zero-point term. A binding energy, a top and a reaction energy count from the surface and the molecule apart, and are negative where they lie lower. A reaction's top is its highest saddle, or what stands in for one, and its products may lie higher still. Its barrier is that top above the whole molecule's bound state, as it's given. No barrier was searched between that state and the gas or a path's start, so the desorption barrier is taken as the binding's size. A reaction's values are those of the site where its path was followed, and its product may lie lower at another. A table of the fastest reaction's rates takes each method's own fastest at each temperature. A star marks what is bound to the surface, and ·H a molecule or ligand that has taken up a hydrogen.", "rates": {"about": "Rates are by transition-state theory, from each named method's energies on r²SCAN+rVV10's structures, with a value for each temperature. The spread is the range of the methods' logarithms. rev-vdW-DF2 and optB88-vdW are close kin, so their agreement shows little. Gases are ideal, with their translation, rigid rotation, symmetry number and spin. Calculated vibrations are r²SCAN+rVV10's harmonic ones, of the whole molecule and of the surface's light atoms that it engages. A small imaginary one counts as real, and any under 50 cm⁻¹ is raised to that. Estimated vibrations come from a rule of ours, which turns a gas's rigid motions into soft vibrations and is fitted to calculated ones, so their prefactors are only typical ones. On 919 calculated states, most of them outside that fit, it misses the free energy's thermal part by 12% on average (about 13-fold in a rate at 280 °C), and by far more with bulky ligands, so it's shifted to match a like calculated state where there is one. Where H₂ meets a precursor's fragment, the estimate for a top or an added product is instead the median of the like calculated ones, which misses those by 7% on average. Every site is taken to cover 0.2 nm², to match the calculated one, to ignore its neighbours and to trap each molecule that strikes it while it's empty. Desorption follows from that by detailed balance. “At once” marks a constant over kT/h, about 10¹³ s⁻¹, where this theory fails and no spread is given. A reaction's rate is how fast an unreacted site is converted for good, if that were its only reaction. A product can fall back until its by-product leaves, or until a further step uses it up, which is assumed to take a second. Only the time that a site spends unreacted is counted, so a rate can exceed that step's. The rate includes the wait for a molecule, so it can't exceed the collisions, and methods that all reach that limit may still differ on the barrier. Tunnelling, other conformers and a weakly bound molecule's free gliding are left out, so the spread isn't the whole error. These are single steps on an ideal face, and not rates of growth.", "celsius": [150, 250, 350], "pressures_Pa": {"co-reactant": 100}}, "surfaces": {"oxidised Mo": {"is": "amorphous MoO₃ with 4.1 OH per nm² (a model of molybdenum's native oxide)", "note": "This is one patch of 1.5 nm² of one glass, whose sites differ from each other and from other patches'. It has a hollow about 5 Å deep. All of its Mo is Mo(VI), where a real native oxide has lower oxides and the metal beneath it, which can take or give electrons.", "slab's_band_edges_from_the_vacuum_eV": {"r²SCAN+rVV10": {"highest_filled": -8.36, "lowest_empty": -6.07}, "HSE06-D3(BJ)": {"highest_filled": -9.15, "lowest_empty": -5.84}}}, "SiO₂": {"is": "amorphous SiO₂ with 4.1 OH per nm²", "note": "This is one patch of 1.5 nm² of one glass, whose sites differ from each other and from other patches'. It has strained small rings, and hollows about 5 Å deep.", "slab's_band_edges_from_the_vacuum_eV": {"r²SCAN+rVV10": {"highest_filled": -8.15, "lowest_empty": -1.93}, "HSE06-D3(BJ)": {"highest_filled": -9.09, "lowest_empty": -1.75}}}}, "co_reactant_on_the_clean_surface": {"oxidised Mo": {"cell": "1.46 nm², 105 atoms before the gas, 1×1 k-points and 540 eV", "doubts": ["Some of these results are doubtful; see the notes after them."], "whole_molecule": {"shortest_distances_Å": {"its H to the face's H": 2.06}, "bader_charge_of_the_bound_molecule_e": 0.01, "binding_energy_eV": {"r²SCAN+rVV10": -0.12, "rev-vdW-DF2": -0.12, "optB88-vdW": -0.14, "HSE06-D3(BJ)": -0.16, "ωB97M-V": -0.12, "spread": "0.04 eV (33%)"}, "vibrations": "calculated", "desorption": {"log10_rate_constant_per_second": {"r²SCAN+rVV10": ["at once", "at once", "at once"], "rev-vdW-DF2": ["at once", "at once", "at once"], "optB88-vdW": [12.8, 12.9, 13.0], "HSE06-D3(BJ)": [12.6, 12.7, 12.8], "ωB97M-V": ["at once", "at once", 13.1]}}}, "fastest_reaction_by_r²SCAN+rVV10_at_250_C": {"equation": "OH* + H₂ → H* + H₂O", "doubts": ["Its top is the highest structure on the lowest way through all that DFT's search calculated, and may be no true saddle.", "Some of these results are doubtful; see the notes after them."], "sort": "condensation of its H–H with the face's O–H group", "lengths_at_its_top_Å": {"H–H, parting": 1.04, "H–O, forming": 1.22, "Mo–H, forming": 2.0}, "barrier_eV": {"r²SCAN+rVV10": 1.15, "rev-vdW-DF2": 1.14, "optB88-vdW": 1.17, "HSE06-D3(BJ)": 1.1, "ωB97M-V": 1.41, "spread": "0.31 eV (27%)"}, "top_eV": {"r²SCAN+rVV10": 1.03, "rev-vdW-DF2": 1.02, "optB88-vdW": 1.03, "HSE06-D3(BJ)": 0.94, "ωB97M-V": 1.29, "spread": "0.35 eV (34%)"}, "reaction_energy_with_the_by_product_in_the_gas_eV": {"r²SCAN+rVV10": 1.98, "rev-vdW-DF2": 1.87, "optB88-vdW": 1.92, "HSE06-D3(BJ)": 1.58, "ωB97M-V": 1.69, "spread": "0.40 eV (20%)"}, "desorption_barrier_of_the_by_product_eV": {"r²SCAN+rVV10": 1.81, "rev-vdW-DF2": 1.64, "optB88-vdW": 1.67, "HSE06-D3(BJ)": 1.67, "ωB97M-V": 1.6, "spread": "0.21 eV (12%)"}, "vibrations": "calculated", "log10_prefactor_per_second_at_250_C": 10.7, "notes_on_the_results": {"doubts": ["An approximate top stands in for its transition state, so its rate is rough."]}}, "log10_rate_of_the_fastest_reaction_per_site_per_second": {"rev-vdW-DF2": [-14.7, -11.6, -8.6], "optB88-vdW": [-15.0, -12.1, -9.0], "HSE06-D3(BJ)": [-11.1, -8.8, -6.3], "ωB97M-V": [-13.1, -7.5]}, "other_reactions": [{"equation": "H₂ → H* + H*", "doubts": ["Some of these results are doubtful; see the notes after them."], "r²SCAN+rVV10": {"top_eV": 1.52, "reaction_energy_eV": 1.02}, "notes_on_the_results": {"doubts": ["At 250 °C its product mostly falls back.", "Its reaction energy is that of a lower form of the product, to which no way was calculated."]}}], "notes_on_the_results": {"doubts": ["D3's coefficients for Mo switch near these structures, by a step of about 0.18 eV for each such atom, so HSE06-D3(BJ)'s values are less sure."]}}}, "co_reactant_on_what_the_precursor_leaves_at_250_C": {"oxidised Mo": {"the_fragment": "It's the product of O–H* + Ru(EtCp)(dmpd) → O–Ru(EtCp)* + Hdmpd. The fragment is taken as given, and may form too slowly, or last too briefly, to matter. An atom that is called the face's may be the fragment's.", "cell": "1.46 nm², 121 atoms before the gas, 1×1 k-points and 540 eV", "doubts": ["Some of these results are doubtful; see the notes after them."], "whole_molecule": {"shortest_distances_Å": {"its H to the face's O": 2.83}, "bader_charge_of_the_bound_molecule_e": 0.01, "binding_energy_eV": {"r²SCAN+rVV10": -0.08, "rev-vdW-DF2": -0.1, "optB88-vdW": -0.14, "HSE06-D3(BJ)": -0.12, "spread": "0.06 eV"}, "vibrations": "calculated", "desorption": {"log10_rate_constant_per_second": {"r²SCAN+rVV10": [12.6, 12.6], "rev-vdW-DF2": [12.4, 12.4, 12.4], "optB88-vdW": [11.9, 12.0, 12.1], "HSE06-D3(BJ)": [12.1, 12.2, 12.2]}}}, "fastest_reaction_by_r²SCAN+rVV10_at_250_C": {"equation": "Ru(EtCp)* + H₂ → RuH(EtCp)* + H*, with that H on an atom that held the fragment", "doubts": ["Some of these results are doubtful; see the notes after them."], "sort": "scission of its H–H bond across the fragment's bond to the face", "lengths_at_its_top_Å": {"H–H, parting": 0.94, "H–O, forming": 1.34, "Ru–H, forming": 1.76}, "bader_charge_of_the_gas's_atoms_at_its_end_e": 0.59, "barrier_eV": {"r²SCAN+rVV10": 0.71, "rev-vdW-DF2": 0.6, "optB88-vdW": 0.7, "HSE06-D3(BJ)": 0.67, "spread": "0.11 eV (15%)"}, "top_eV": {"r²SCAN+rVV10": 0.63, "rev-vdW-DF2": 0.5, "optB88-vdW": 0.56, "HSE06-D3(BJ)": 0.55, "spread": "0.13 eV (21%)"}, "reaction_energy_eV": {"r²SCAN+rVV10": -0.4, "rev-vdW-DF2": -0.23, "optB88-vdW": -0.18, "HSE06-D3(BJ)": -0.72, "spread": "0.54 eV (135%)"}, "vibrations": "calculated and estimated", "notes_on_the_results": {"doubts": ["A constrained structure stands in for its transition state, so its rate is rough. By r²SCAN+rVV10 at 250 °C its product mostly falls back, so its rate rests on the assumed further step, and would be higher if that is quicker."]}}, "log10_rate_of_the_fastest_reaction_per_site_per_second": {"r²SCAN+rVV10": [-6.7, -7.2, -7.5], "rev-vdW-DF2": [-8.8, -8.9, -8.9], "optB88-vdW": [-9.3, -9.3, -9.3], "HSE06-D3(BJ)": [-3.6, -4.2, -5.0], "spread": [5.1, 4.3]}, "other_reactions": [{"equation": "Ru(EtCp)* + H₂ → RuH* + EtCpH", "doubts": ["Some of these results are doubtful; see the notes after them."], "r²SCAN+rVV10": {"top_eV": 0.95, "reaction_energy_with_the_by_product_in_the_gas_eV": 2.51}, "notes_on_the_results": {"doubts": ["Its top is a constrained structure, and no saddle."]}}], "notes_on_the_results": {"doubts": ["D3's coefficients for Mo switch near these structures, by a step of about 0.17 eV for each such atom, so HSE06-D3(BJ)'s values are less sure."]}}, "SiO₂": {"the_fragment": "It's the product of O–H* + Ru(EtCp)(dmpd) → O–Ru(EtCp)* + Hdmpd. The fragment is taken as given. By r²SCAN+rVV10 at 250 °C and 10 Pa it forms at 10^-3.0 s⁻¹ for each site. That first reaction has doubts of its own. An atom that is called the face's may be the fragment's.", "whole_molecule": {"shortest_distances_Å": {"its H to the face's Ru": 1.74}, "its_most_stretched_bond": "H–H, by 15%", "bader_charge_of_the_bound_molecule_e": -0.03, "binding_energy_eV": {"r²SCAN+rVV10": -0.43, "rev-vdW-DF2": -0.35, "optB88-vdW": -0.35, "HSE06-D3(BJ)": -0.4, "ωB97M-V": -0.42, "spread": "0.08 eV (19%)"}, "vibrations": "calculated", "desorption": {"log10_prefactor_per_second_at_250_C": 15.3, "log10_rate_constant_per_second": {"r²SCAN+rVV10": [11.4, 12.1, 12.6], "rev-vdW-DF2": [12.3, 12.9, "at once"], "optB88-vdW": [12.3, 12.9, "at once"], "HSE06-D3(BJ)": [11.7, 12.4, 12.8], "ωB97M-V": [11.4, 12.2, 12.7], "spread": [0.9, 0.8, null]}}}, "fastest_reaction_by_r²SCAN+rVV10_at_250_C": {"equation": "Ru(EtCp)* + H₂ → RuH* + EtCpH", "doubts": ["Some of these results are doubtful; see the notes after them."], "sort": "transfer of its hydrogen to the fragment's EtCp", "lengths_at_its_top_Å": {"H–H, parting": 2.65, "H–C, forming": 2.07, "Ru–H, forming": 1.59}, "barrier_eV": {"r²SCAN+rVV10": 1.5, "rev-vdW-DF2": 1.35, "optB88-vdW": 1.42, "HSE06-D3(BJ)": 1.62, "ωB97M-V": 1.79, "spread": "0.44 eV (29%)"}, "top_eV": {"r²SCAN+rVV10": 1.08, "rev-vdW-DF2": 1.01, "optB88-vdW": 1.07, "HSE06-D3(BJ)": 1.22, "ωB97M-V": 1.37, "spread": "0.36 eV (33%)"}, "reaction_energy_with_the_by_product_in_the_gas_eV": {"r²SCAN+rVV10": 3.79, "rev-vdW-DF2": 3.8, "optB88-vdW": 3.93, "HSE06-D3(BJ)": 3.65, "ωB97M-V": 3.51, "spread": "0.42 eV (11%)"}, "the_same_with_the_product_settled_to_a_lower_form_which_the_rates_do_not_use_eV": {"r²SCAN+rVV10": 2.72, "rev-vdW-DF2": 3.04, "optB88-vdW": 3.13, "HSE06-D3(BJ)": 2.62, "ωB97M-V": 2.64, "spread": "0.51 eV (19%)"}, "desorption_barrier_of_the_by_product_eV": {"r²SCAN+rVV10": 3.89, "rev-vdW-DF2": 3.82, "optB88-vdW": 3.94, "HSE06-D3(BJ)": 3.64, "ωB97M-V": 3.35, "spread": "0.59 eV (15%)"}, "vibrations": "calculated and estimated", "log10_prefactor_per_second_at_250_C": 12.9, "notes_on_the_results": {"doubts": ["By r²SCAN+rVV10 at 250 °C its product mostly falls back, so its rate rests on the assumed further step, and would be higher if that is quicker.", "Its saddle is very loose, or another motion's."]}}, "log10_rate_of_the_fastest_reaction_per_site_per_second": {"r²SCAN+rVV10": [-10.3, -10.3, -10.3], "rev-vdW-DF2": [-11.1, -11.0, -11.0], "optB88-vdW": [-11.2, -11.1, -11.1], "HSE06-D3(BJ)": [-11.8, -11.3, -11.2], "ωB97M-V": [-13.6, -12.8]}, "other_reactions": [{"equation": "Ru(EtCp)* + H₂ → RuH(EtCp)* + H*, with that H on an atom that held the fragment", "doubts": ["Some of these results are doubtful; see the notes after them."], "r²SCAN+rVV10": {"top_eV": 0.44, "reaction_energy_eV": 0.41}, "notes_on_the_results": {"doubts": ["At 250 °C its product mostly falls back.", "Its product is only a shoulder just past the saddle, and no settled form of it was found."]}}]}}, "run_times": {"about": "Measured hours of all the calculations that this pair draws on, most of which other records share. A card is a GPU.", "programs": ["dft", "dft", "PET-MAD-S 1.6.0", "dft-python", "simple-dftd3 1.7"], "r²SCAN+rVV10": {"core_hours": 2156.69, "card_hours": 0.22}, "rev-vdW-DF2": {"core_hours": 45.22}, "optB88-vdW": {"core_hours": 49.42}, "HSE06-D3(BJ)": {"core_hours": 172.64, "card_hours": 0.18}, "ωB97M-V": {"core_hours": 86.72, "card_hours": 0.5}, "searches, and other runs": {"core_hours": 545.01, "card_hours": 0.49}}}